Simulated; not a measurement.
{"formula": "LaNiZn", "space_group": "C2/m", "property": "orbital make-up of the electronic states", "method": {"name": "r²SCAN, with Löwdin's projections of the states", "program": "our DFT code", "known_error": "In our tests on 61 crystals, our DFT code and VASP agreed within 0.05 eV on a centre and 1 point on a share nine times in ten, but another choice of orbitals often changes a share by 10 to 60% of itself, and typically moves a centre by 0.1 eV, or by 0.3 for an early metal's d and 0.7 for a metal's p."}, "notes": ["Our DFT code projects the states on free atoms' orbitals, made orthogonal by Löwdin's method, and our own script averages over energy, so counts and shares are approximate.", "A shell's centre is the mean energy of the middle 80% of its filled states, over all its element's atoms, and its marks are the means around their 10% and 90% points. Its count includes its share of the bonds, so a formally empty shell has one too.", "In our tests against measurement (in arXiv:1505.05245 and arXiv:2007.11150), r²SCAN put the d states of Zn and Cd 1.6 to 3.2 eV too high.", "Energies are from the Fermi level, and states are counted down to −12 eV, or −17 for La 5d and Zn 3d. A shell may have gaps between its marks, so its centre is a mean and needn't be a level. Weight in a distant band can pull a mark far out, and the centre too.", "Densities of states are of both spins, and are converged to about 5%, except beside narrow peaks and in dips. Those at the Fermi level are averaged over about 0.1 eV, so beside a steep edge they take in its tail.", "The rest of the states lies in shells that aren't named, such as most elements' outer s, or in no orbital, as between the atoms. Most metals' empty p shells aren't projected on, so their neighbours' counts and shares take in part of that weight.", "The d shell of La is wide enough to take in part of the neighbours' states, so its weight in the filled states and at the Fermi level can be too high.", "The f shell of La is empty in the free atom, so its count is mixed in from other states, and its weight in the filled states and at the Fermi level depends much on the projection."], "structure": {"cell": {"a": 10, "b": 4.069, "c": 7.069, "beta": 123.87}, "sites": [["La", "4i", 0.0656, 0, 0.3055], ["Ni", "4i", 0.3584, 0, 0.3188], ["Zn", "4i", 0.2995, 0, 0.9164]], "relaxed_in": "r²SCAN", "starting_structure": "a calculated one from the Alexandria database"}, "values": {"filled_shells": {"La 5d": {"electrons_per_atom": 2.6, "centre_eV": -2.15, "lower_mark_eV": -5.0, "upper_mark_eV": -0.3}, "La 4f": {"electrons_per_atom": 0.2, "centre_eV": -1.47, "lower_mark_eV": -3.4, "upper_mark_eV": -0.2}, "Ni 3d": {"electrons_per_atom": 8.9, "centre_eV": -1.82, "lower_mark_eV": -2.5, "upper_mark_eV": -1.0}, "Zn 3d": {"electrons_per_atom": 9.9, "centre_eV": -7.28, "lower_mark_eV": -7.5, "upper_mark_eV": -7.1}}, "states_at_the_fermi_level_per_eV_per_atom": 0.62, "mean_states_per_eV_per_atom_in_ranges_from_the_fermi_level": {"−1.5 to 0 eV": 0.96, "−0.3 to 0 eV": 0.64, "0 to 0.3 eV": 0.58, "0 to 1.5 eV": 0.73}, "shares_at_the_fermi_level_percent": {"La 5d": 44, "Ni 3d": 20, "La 4f": 6, "the rest": 29}, "states_at_the_fermi_level_per_eV_per_atom_of_its_element": {"La 5d": 0.82, "La 4f": 0.11, "Ni 3d": 0.37, "Zn 3d": 0.008}}, "ground_state": {"method": "r²SCAN", "program": "our DFT code", "energy_above_hull_meV_per_atom": 0, "magnetic_order": "none"}, "notes_on_the_results": {"notes": ["Within 1.5 eV of the Fermi level the density of states, per eV and atom and averaged over about 0.1 eV, is highest (2.18) at the lower end of that range. Within 1.5 eV of the Fermi level it is lowest (0.52) at −0.95 eV."]}, "run_times": {"this_property": ["Our DFT code, r²SCAN single point with density of states (6 atoms, 10×10×10 k-mesh, 19×19×19 k-mesh for the density of states): 59 s on 16 vCPUs (AMD EPYC)."]}}